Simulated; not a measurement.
{"formula": "Y2CoZn3", "space_group": "Cm", "property": "electric field gradients and quadrupole couplings", "method": {"name": "r²SCAN", "program": "dft", "known_error": "In our tests on 74 crystals, none a known magnet or with a U, 83 quadrupole couplings lay typically 10% from the measured ones, but small ones can be far off, and in four salts with nearly degenerate d orbitals Fe's Mössbauer splittings were mostly 1.6 to 3 times too large."}, "notes": ["The gradients are for atoms at rest. Vzz is the tensor's principal value of largest size. A coupling is the size of eQVzz/h, for the isotope's tabulated quadrupole moment Q (Stone, IAEA, INDC(NDS)-0833, 2021). A site's number counts its element's sites in the structure's order.", "The gradients are those of the magnetic state, whose order, uneven filling of the orbitals or slight distortion can give a site a gradient or an asymmetry that the structure's symmetry forbids. Where it makes a site's atoms differ, the largest is given. An NQR line leaves out the hyperfine field of that order, which would split it.", "The remaining notes are on the crystal's structure and ground state.", "r²SCAN puts the magnetic metals Cr, Fe and Co too low in energy beside many of their compounds, so one that has been made can seem unstable, most of all where that element is among its competing phases.", "r²SCAN can give a metal moments that are too large, or that the real one lacks, and can choose the wrong order."], "caution": "Some of these results are doubtful; see the notes after them.", "structure": {"cell": {"a": 10.172, "b": 4.331, "c": 7.073, "beta": 132.58}, "sites": [["Y", "2a", 0, 0, 0], ["Y", "2a", 0.0818, 0, 0.5856], ["Co", "2a", 0.384, 0, 0.5977], ["Zn", "2a", 0.3775, 0, 0.1832], ["Zn", "2a", 0.7061, 0, 0.0095], ["Zn", "2a", 0.7124, 0, 0.4111]], "relaxed_in": "r²SCAN", "starting_structure": "a calculated one from the Alexandria database"}, "values": {"sites": {"Y1": {"Vzz_1e21_V_per_m2": 4.93, "asymmetry": 0.41}, "Y2": {"Vzz_1e21_V_per_m2": -3.63, "asymmetry": 0.21}, "Co": {"Vzz_1e21_V_per_m2": 4.5, "asymmetry": 0.22, "Vzz_axis": "at 81° to its shortest bond (to Zn)", "isotope": "59Co", "quadrupole_coupling_size_MHz": 45.7, "highest_NQR_line_MHz": 9.75}, "Zn1": {"Vzz_1e21_V_per_m2": 3.52, "asymmetry": 0.75, "isotope": "67Zn", "quadrupole_coupling_size_MHz": 10.4, "highest_NQR_line_MHz": 2.86}, "Zn2": {"Vzz_1e21_V_per_m2": 5.15, "asymmetry": 0.31, "isotope": "67Zn", "quadrupole_coupling_size_MHz": 15.2, "highest_NQR_line_MHz": 4.47}, "Zn3": {"Vzz_1e21_V_per_m2": 4.73, "asymmetry": 0.07, "isotope": "67Zn", "quadrupole_coupling_size_MHz": 14.0, "highest_NQR_line_MHz": 4.18}}}, "ground_state": {"method": "r²SCAN", "program": "dft", "energy_above_hull_meV_per_atom": 89, "magnetic_order": "antiferromagnetic"}, "notes_on_the_results": {"notes": ["By Löwdin's projections, Co's d orbitals hold 7.80 electrons, and dxy + dx²−y² − (dxz + dyz)/2 − dz² is +0.01, with z along the axis of Vzz. These counts move charge from anions to cations, so they compare only between sites with like neighbours, and to about 0.03 electron. A positive imbalance makes Vzz more positive, but uneven p orbitals, which aren't counted, often outweigh it.", "At Y1, Y2, Zn1, Zn2 and Zn3, a coarser mesh of k-points may change the gradient by up to a quarter, or by 0.04 × 10²¹ V/m² where it is small."]}, "run_times": {"this_property": ["r²SCAN single point with electric field gradients, with its SCF unconverged, 2 runs (12 atoms, 810 k-points, spin-polarised): 11 to 23 min each on 16 vCPUs (AMD EPYC).", "r²SCAN single point with electric field gradients (12 atoms, 810 k-points, spin-polarised): 14 min on 32 vCPUs (Intel Xeon).", "r²SCAN single point with electric field gradients (12 atoms, 384 k-points, spin-polarised): 8.5 min on 16 vCPUs (AMD EPYC).", "r²SCAN single point (12 atoms, 384 k-points, spin-polarised): 9.2 min on 16 vCPUs (AMD EPYC).", "Together these used 21 vCPU-hours."]}}